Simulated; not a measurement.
{"formula": "Nb4Co5Bi5", "space_group": "I-4", "property": "lattice thermal conductivity", "of": {"temperature_K": 300}, "method": {"name": "the phonons' Boltzmann equation with three-phonon, four-phonon and isotope scattering, and wave-like tunnelling between branches, on forces from r²SCAN", "program": "The DFT code, phono3py 4.13 and FourPhonon 1.3, with our own scripts for the force constants", "known_error": "In our test of r²SCAN near 300 K on 44 crystals that are bonded in three dimensions, it lay typically 13% above single crystals' measured values and 50% above polycrystals', and one in ten was off by a factor of 2."}, "notes": ["The crystal is taken as perfectly ordered, and any mixing of its elements on one kind of site, as in a solid solution, would usually lower the conductivity, and greatly if their masses differ widely.", "The conductivity is a mean over directions, for the perfect lattice as it is at 0 K, whether or not that survives to this temperature.", "The force constants were fitted to the forces in 100 randomly displaced supercells, with Born charges found by perturbation theory with r²SCAN.", "The strongest bonds set the cubic forces' share, which says little of a loosely held atom.", "The carriers' medians are weighted by the heat that each mode carries, and that of the free path needn't be the product of the other two. These medians follow whichever modes still carry the heat, so more scattering can raise them.", "Branches are counted from the lowest at each wavevector.", "The phonons' mesh has 450 wavevectors, and a listed mode's share of the heat is that of all its equivalent wavevectors together. The modes nearest Γ also stand for the longer waves that the mesh misses, so their shares, and those of the lowest frequencies, depend on the mesh.", "Tunnelling between branches is in the conductivity, and is left out of the shares of the heat and of the medians.", "An element's sites are numbered in the order in which the structure lists them.", "Wavevectors q are in the reciprocal axes of the conventional cell.", "The vibrations are calculated without spin–orbit coupling, which can shift them with such heavy atoms.", "The remaining notes are on the crystal's structure and ground state.", "r²SCAN puts the magnetic metals Cr, Fe and Co too low in energy beside many of their compounds, so one that has been made can seem unstable, most of all where that element is among its competing phases."], "caution": "The crystal's structure or ground state is in some doubt; see the notes after the results.", "values": {"conductivity_W_per_m_K": 7.4, "conductivity_by_axis_W_per_m_K": {"a": 7.0, "b": 7.0, "c": 8.1}, "isotopically_pure_conductivity_W_per_m_K": 7.4, "conductivity_in_100_nm_grains_W_per_m_K": 3.8, "conductivity_by_axis_within_one_100_nm_grain_W_per_m_K": {"a": 3.4, "b": 3.4, "c": 4.5}, "frequency_below_which_heat_is_carried_in_100_nm_grains_cm-1": {"50%": 56, "90%": 120}, "percent_of_heat_by_the_lowest_three_branches_in_100_nm_grains": 66, "lattice_thermal_diffusivity_mm2_per_s": 3.7, "isochoric_heat_capacity_MJ_per_m3_K": 2.01, "heat_carriers": {"median_free_path_nm": 100, "median_speed_km_per_s": 2.3, "median_lifetime_ps": 41, "percent_of_heat_capacity_that_carries_half_the_heat": 0.74}, "frequency_below_which_heat_is_carried_cm-1": {"50%": 44, "90%": 98}, "percent_of_heat_by_frequency_cm-1": {"0 to 20": 9, "20 to 40": 29, "40 to 60": 34, "60 to 80": 12, "80 to 100": 6, "100 to 120": 4, "120 to 140": 1, "over 140": 4}, "percent_of_heat_by_branch": {"1": 27, "2": 27, "3": 28, "4": 2, "5": 2, "6": 1, "7 to 42": 14}, "modes_that_carry_the_most_heat": [{"branch": 3, "at": "q = (1/5, 0, 1/9)", "equivalent_wavevectors": 8, "frequency_cm-1": 42, "speed_km_per_s": 4.3, "lifetime_ps": 57, "percent_of_heat": 6.1}, {"branch": 3, "at": "q = (1/5, 0, 0)", "equivalent_wavevectors": 4, "frequency_cm-1": 33, "speed_km_per_s": 4.5, "lifetime_ps": 66, "percent_of_heat": 4.9}, {"branch": 3, "at": "q = (1/5, 1/5, 1/9)", "equivalent_wavevectors": 8, "frequency_cm-1": 52, "speed_km_per_s": 4.0, "lifetime_ps": 46, "percent_of_heat": 3.8}, {"branch": 1, "at": "q = (1/5, 0, 0)", "equivalent_wavevectors": 4, "frequency_cm-1": 17, "speed_km_per_s": 2.4, "lifetime_ps": 150, "percent_of_heat": 3.2}, {"branch": 1, "at": "q = (1/5, 0, 1/9)", "equivalent_wavevectors": 8, "frequency_cm-1": 23, "speed_km_per_s": 2.4, "lifetime_ps": 88, "percent_of_heat": 3.0}, {"branch": 2, "at": "q = (1/5, 0, 0)", "equivalent_wavevectors": 4, "frequency_cm-1": 17, "speed_km_per_s": 2.5, "lifetime_ps": 130, "percent_of_heat": 2.9}, {"branch": 3, "at": "q = (1/5, 1/5, 0)", "equivalent_wavevectors": 4, "frequency_cm-1": 45, "speed_km_per_s": 4.2, "lifetime_ps": 54, "percent_of_heat": 2.9}, {"branch": 3, "at": "q = (0, 0, 1/9)", "equivalent_wavevectors": 2, "frequency_cm-1": 29, "speed_km_per_s": 4.7, "lifetime_ps": 72, "percent_of_heat": 2.4}], "heat_capacity_weighted_anharmonic_linewidth_percent_of_frequency": 0.62, "cubic_forces_at_classical_thermal_displacements_percent_of_harmonic": 12, "four_phonon_percent_of_heat_carrying_phonons_scattering": 3, "tunnelling_percent_of_conductivity": 2}, "structure": {"cell": {"a": 9.466, "c": 6.047}, "sites": [["Nb", "8g", 0.0947, 0.198, 0.2582], ["Co", "2a", 0, 0, 0], ["Co", "8g", 0.1074, 0.7162, 0.4715], ["Bi", "2c", 0, 0.5, 0.25], ["Bi", "8g", 0.0888, 0.2226, 0.7603]], "relaxed_in": "r²SCAN", "starting_structure": "a calculated one from the Open Quantum Materials Database"}, "ground_state": {"method": "r²SCAN", "program": "dft", "energy_above_hull_meV_per_atom": 67, "magnetic_order": "none"}, "notes_on_the_results": {"notes": ["The conductivity would be 3% higher without four-phonon scattering, and unchanged in the relaxation-time approximation.", "Our own correction for the longest sound waves, which phono3py's mesh samples poorly, gives 15% of the conductivity.", "The grains' walls are taken to scatter every phonon. The conductivity in grains includes 0.13 W/(m K) of tunnelling, which was calculated again with the walls' scattering added to the modes' widths. The values by axis within one grain include tunnelling.", "By the fitted force constants, the lowest optical mode at Γ is 75 cm⁻¹, with 89% of its kinetic energy on Bi (70% on Bi2 and 19% on Bi1); and the lowest mode of the waves that double the cell, at q = (1/2, 1/2, 0), is 53 cm⁻¹, with 75% of its kinetic energy on Bi (51% on Bi2 and 24% on Bi1), 13% on Nb and 12% on Co. A mode can be low because its atoms are heavy, so these shares needn't show which atom is held most loosely.", "A separate calculation of its harmonic spectrum, by frozen waves, found no imaginary mode at its own wavevectors.", "The remaining notes are on the crystal's structure and ground state.", "Spin–orbit coupling narrows the gap in r²SCAN little, if at all. In our tests on such compounds of Pb, Bi or Po, that gap was typically 20 to 30% narrower than HSE06's, which may itself be too wide."]}, "run_times": {"this_property": ["Drawing of randomly displaced supercells: 2 s on 4 vCPUs (AMD EPYC).", "r²SCAN single point, 104 runs: from 13 s (42 atoms, 2×2×2 k-mesh) to 87 s (70 atoms, 9 k-points) on 16 vCPUs (Intel Xeon), summing to 71 min.", "r²SCAN DFPT permittivity and Born charges with their ground state (14 atoms, 96 k-points, further k-points of its own for the field's response): 44 s on 16 vCPUs (Intel Xeon).", "phono3py and FourPhonon, phonon Boltzmann transport with three-phonon scattering and randomly sampled four-phonon processes, after a fit of force constants to given forces (14 atoms, 450 three-phonon q-points): 3.9 min on 16 vCPUs (AMD EPYC).", "Together these used 20 vCPU-hours."]}}